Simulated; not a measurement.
{"formula": "Kr", "space_group": "Fm-3m", "property": "band gap under pressure", "method": {"name": "r²SCAN+rVV10, from cells of slightly less and more volume with the shape and atoms relaxed, at 0 K", "program": "dft", "known_error": "In our tests of r²SCAN on nine mostly stiff crystals without moments, the gap's dE/d ln V was on average 1.0 eV from the measured one and its dE/dP 7 meV per GPa, though a soft crystal's error per GPa can be many times that."}, "notes": ["Its molecules, chains or layers are only weakly bound to one another, so the modulus, and any slope per GPa, is rough.", "The remaining notes are on the crystal's structure and ground state.", "In a crystal of molecules, the gap in r²SCAN+rVV10 was typically 35 to 45% narrower than by G₀W₀ in our tests."], "caution": "Some of these results are doubtful; see the notes after them.", "values": {"gap_slope_with_pressure_meV_per_GPa": 111, "gap_slope_with_log_volume_eV": -0.49, "least_direct_gap_slope_with_log_volume_eV": -0.49, "hydrostatic_bulk_modulus_GPa": 4.4}, "measured": ["The measured bulk modulus is 3.61 GPa (quoted by Hermann and Schwerdtfeger, Journal of Chemical Physics, 2009).", "Crystals usually soften as they warm, so a modulus that is measured at room temperature tends to lie below the true one at 0 K.", "Measured: bulk modulus 3.5 GPa (fcc).", "Measured: bulk modulus 3.5 GPa (fcc, low temperature)."], "structure": {"cell": {"a": 5.577}, "sites": [["Kr", "4a", 0, 0, 0]], "relaxed_in": "r²SCAN+rVV10", "starting_structure": "a measured one from the Crystallography Open Database"}, "ground_state": {"method": "r²SCAN+rVV10", "program": "dft", "energy_above_hull_meV_per_atom": 0, "band_gap_eV": 7.95, "magnetic_order": "none"}, "notes_on_the_results": {"notes": ["With 2% less and more volume (steps of 0.02 in ln V), and the shape and atoms relaxed, the pressure changes by +0.09 and −0.08 GPa, which is a bulk modulus of 4.4 GPa.", "The r²SCAN+rVV10 gap changes by +11 meV when squeezed and by −9 meV when stretched, so dE/d ln V is −0.49 eV and dE/dP is 110.6 meV per GPa.", "The gap stays direct, so the least direct gap has nearly the same slope.", "A slope of under 1 eV in the volume is within the method's error, so even its sign is unsure.", "The remaining notes are on the crystal's structure and ground state.", "Its volume ends 7% smaller than in the measured structure from which it began. The calculation leaves out thermal and zero-point expansion."]}, "run_times": {"this_property": ["r²SCAN+rVV10 relaxation in a fixed cell, 3 runs (1 atom, 1,024 k-points, 1 step): 4 s each on 4 vCPUs (Intel Xeon), summing to 12 s.", "r²SCAN+rVV10 single point with band energies, 3 runs (1 atom, 6×6×6 k-mesh, bands at 32 k-points): 3 to 4 s each on 4 vCPUs (Intel Xeon), summing to 10 s.", "Together these used 88 vCPU-seconds."]}}